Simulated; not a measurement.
{"formula": "Rb3La3PaSe8", "space_group": "R-3m", "property": "magnetic ground state among collinear orders", "method": {"name": "r²SCAN+rVV10", "program": "dft", "known_error": "On compounds of Ce, Yb and the actinides in our tests, it told rightly whether a magnet has a net moment or is an antiferromagnet in 29 of 41, and gave moments to 30 of 43 that have no magnetic order. Its competing phases and elements may have used any of our builds. Put on one zero, their energies agreed within 0.13 meV per atom in nine of ten, but about one magnetic run in fifty ended in another state."}, "notes": ["The moments are spins alone, and a site's is that within a sphere whose radius is about 0.4 of its atom's shortest bond.", "The values with spin–orbit coupling rest on a further run, with no atom moved and the spins started along c. All the others leave it out.", "Few compounds of Pa have been made, so a missing competing phase is likelier than usual.", "A partly filled 5f shell has several states in r²SCAN, and a calculation can end in one that is up to 0.1 eV per atom above the lowest, with another gap and another ranking of the magnetic orders.", "The moments on protactinium are the spins alone, without the orbital moment, which opposes the spin and is usually as large or larger. The real moments on protactinium, and their order, may be quite different, or they may vanish.", "r²SCAN puts the filled 5f levels of protactinium too high and the empty ones too low, so the real gap may be much wider than r²SCAN's.", "With spin–orbit coupling a gap in r²SCAN+rVV10 is usually too narrow, so it needn't be nearer the real one than the gap without."], "caution": "Some of these results are doubtful; see the notes after them.", "values": {"magnetic_order": "antiferromagnetic", "kind_of_order_is_decided_in_this_method": false, "net_moment_μB_per_formula_unit": 0.0, "site_moments_μB": {"Pa": [0.97, -0.97]}, "with_spin_orbit": {"sizes_of_spin_moments_μB": {"Pa": 0.88}}, "without_it_on_the_same_k_points": {"sizes_of_spin_moments_μB": {"Pa": 0.97}}, "list_of_orders": [{"order": "the ground state's order (spins opposed in 2/3 of the Pa–Pa pairs at 8.77 Å and 2/3 at 9.44 Å)", "energy_meV_per_magnetic_atom": -0.3}, {"order": "spins opposed in 2/3 of the Pa–Pa pairs at 8.77 Å and 1/3 at 9.44 Å", "energy_meV_per_magnetic_atom": -0.3}, {"order": "spins opposed in none of the Pa–Pa pairs at 8.77 Å and all at 9.44 Å", "energy_meV_per_magnetic_atom": 0.0}, {"order": "parallel spins", "energy_meV_per_magnetic_atom": 0}]}, "structure": {"cell": {"a": 8.769, "c": 23.9}, "sites": [["Rb", "9d", 0.5, 0, 0.5], ["La", "9e", 0.5, 0, 0], ["Pa", "3a", 0, 0, 0], ["Se", "6c", 0, 0, 0.2653], ["Se", "18h", 0.1596, 0.8404, 0.0655]], "relaxed_in": "r²SCAN+rVV10", "starting_structure": "a calculated one from the Alexandria database"}, "ground_state": {"method": "r²SCAN+rVV10", "program": "dft", "energy_above_hull_meV_per_atom": 22}, "notes_on_the_results": {"notes": ["By their coarse meshes of k-points, the list's energies can be several meV off.", "The magnetic order is undecided, since the lowest states are too close to rank with confidence. One of them has a net moment of 1.0 μB per formula unit, and the values are for another. Spins are opposed in 2/3 of the Pa–Pa pairs at 8.77 Å and in 2/3 at 9.44 Å. The spins form alternating (012) layers, 6.4 Å apart. With its spins parallel, the net moment is 1.00 μB per formula unit, which counts the spin outside the spheres too. The spins lie 8.8 Å or more apart and hardly couple, so they would be paramagnetic at all but the lowest temperatures.", "This is the lowest state found from five collinear starts. The list's distances and energies, per Pa, are from rougher runs with fewer k-points, on the structure relaxed from parallel spins. With the full k-points, and relaxed only where that promised a gain, this state lies 0.3 meV per Pa below parallel spins. Relaxing this order promised next to no gain, so its structure is the one to which the parallel start relaxed. The list leaves out the state without moments, which lies at +518.", "The ground state's band edges weren't searched for again with spin–orbit coupling, so its gap with that may be too wide."]}}